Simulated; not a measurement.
{"formula": "Ti2MnCoRh2Ga2", "space_group": "P-4m2", "property": "magnetic moments under pressure", "method": {"name": "r²SCAN, from cells of slightly less and more volume with the shape and atoms relaxed, at 0 K", "program": "dft", "known_error": "In our tests of r²SCAN on three strongly magnetic metals, the net moment's fall with pressure was within 12% of the measured one in two of them, but three times too small in YFe₂, and in 29 crystals whose d ln m/d ln V was 1 or more, another meta-GGA found no magnetic order in half, and typically differed by a factor of two in the rest."}, "notes": ["The remaining notes are on the crystal's structure and ground state.", "r²SCAN puts the magnetic metals Cr, Fe and Co too low in energy beside many of their compounds, so one that has been made can seem unstable, most of all where that element is among its competing phases.", "r²SCAN can give a metal moments that are too large, or that the real one lacks, and can choose the wrong order."], "structure": {"cell": {"a": 4.247, "c": 6.115}, "sites": [["Ti", "2g", 0, 0.5, 0.2591], ["Mn", "1a", 0, 0, 0], ["Co", "1c", 0.5, 0.5, 0.5], ["Rh", "1b", 0.5, 0.5, 0], ["Rh", "1d", 0, 0, 0.5], ["Ga", "2g", 0, 0.5, 0.7431]], "relaxed_in": "r²SCAN", "starting_structure": "a calculated one from the Open Quantum Materials Database"}, "values": {"log_moment_slope_with_log_volume": 1.05, "hydrostatic_bulk_modulus_GPa": 164}, "ground_state": {"method": "r²SCAN", "program": "dft", "energy_above_hull_meV_per_atom": 18, "magnetic_order": "ferrimagnetic"}, "notes_on_the_results": {"notes": ["With 2% less and more volume (steps of 0.02 in ln V), and the shape and atoms relaxed, in the same magnetic order, the pressure changes by +3.40 and −3.14 GPa, which is a bulk modulus of 164 GPa. Each 1% of volume changes a by 0.28% and c by 0.44%.", "The integral of the spin density's size, which is 0.80 μB per atom, changes by −2.22% when squeezed and by +1.97% when stretched, so d ln m/d ln V is 1.05. The net moment changes by −0.088 and +0.078 μB per formula unit."]}, "run_times": {"this_property": ["r²SCAN relaxation in a fixed cell, 7 runs (8 atoms, 768 k-points, spin-polarised): from 20 s (2 steps) to 34 s (4 steps) on 16 vCPUs (AMD EPYC), summing to 3.0 min."]}}